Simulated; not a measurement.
{"formula": "BaZnGe", "space_group": "P6_3/mmc", "property": "band gap", "method": {"name": "HSE06, without phonons or spin–orbit coupling", "program": "dft", "known_error": "In our tests HSE06 closed several narrow gaps, of up to 0.3 eV, and an optical one of 0.75 eV. A zero can also be false where the real crystal has a lower symmetry."}, "notes": ["The remaining notes are on the crystal's structure and ground state.", "A crystal with this formula and space group has been made, but this one began from another, predicted structure, and needn't have the same arrangement of atoms."], "structure": {"cell": {"a": 4.411, "c": 19.625}, "sites": [["Ba", "2a", 0, 0, 0], ["Ba", "2b", 0, 0, 0.25], ["Zn", "4f", "1/3", "2/3", 0.1247], ["Ge", "4f", "1/3", "2/3", 0.6247]], "relaxed_in": "r²SCAN", "starting_structure": "a calculated one from the Alexandria database"}, "values": {"band_gap_eV": 0.0}, "ground_state": {"method": "r²SCAN", "program": "dft", "energy_above_hull_meV_per_atom": 0, "band_gap_eV": 0.0, "magnetic_order": "none"}, "notes_on_the_results": {"notes": ["The valence and conduction bands overlap, by at least 0.41 eV."]}, "run_times": {"this_property": ["HSE06 single point (12 atoms, 72 k-points): 49 s on 16 vCPUs (Intel Xeon)."]}}